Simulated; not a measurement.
{"formula": "TlCuGaF6", "space_group": "C2", "property": "electric field gradients and quadrupole couplings", "method": {"name": "r²SCAN+U (U = 3 eV on Cu)", "program": "dft", "known_error": "In our tests on 74 crystals, none a known magnet or with a U, 83 quadrupole couplings lay typically 10% from the measured ones, but small ones can be far off, and in four salts with nearly degenerate d orbitals Fe's Mössbauer splittings were mostly 1.6 to 3 times too large."}, "notes": ["The gradients are for atoms at rest. Vzz is the tensor's principal value of largest size. A coupling is the size of eQVzz/h, for the isotope's tabulated quadrupole moment Q (Stone, IAEA, INDC(NDS)-0833, 2021). A site's number counts its element's sites in the structure's order.", "Spin–orbit coupling is left out, which can move the gradients at and beside Tl. In our tests it moved some heavy elements' by next to nothing, and Bi's in Bi₂Se₃ by over half.", "We haven't compared a gradient at Tl with measurement, so the known error doesn't cover it.", "The gradients are those of the magnetic state, whose order, uneven filling of the orbitals or slight distortion can give a site a gradient or an asymmetry that the structure's symmetry forbids. Where it makes a site's atoms differ, the largest is given. An NQR line leaves out the hyperfine field of that order, which would split it.", "The remaining notes are on the crystal's structure and ground state.", "In our tests on five chlorides and bromides, the gap in r²SCAN with a U was up to 1.5 eV too narrow. We have tested no fluoride, whose gap may be several eV too narrow.", "r²SCAN+U can choose the wrong magnetic order, or give one to a crystal that really has none.", "Where Cu is beyond divalent, the gap and the moments can be false: r²SCAN with a U gave both to LaCuO₃, whose films are paramagnetic metals (Wang et al., arXiv:2504.07369, 2025)."], "caution": "Some of these results are doubtful; see the notes after them.", "values": {"sites": {"Tl": {"Vzz_1e21_V_per_m2": -7.6, "asymmetry": 0.34}, "Cu": {"Vzz_1e21_V_per_m2": -26.7, "asymmetry": 0.08, "Vzz_axis": "at 85° to its shortest bond (to F)", "isotope": "63Cu", "quadrupole_coupling_size_MHz": 142, "highest_NQR_line_MHz": 71.0}, "Ga": {"Vzz_1e21_V_per_m2": 2.51, "asymmetry": 0.63, "isotope": "69Ga", "quadrupole_coupling_size_MHz": 10.4, "highest_NQR_line_MHz": 5.52}, "F1": {"Vzz_1e21_V_per_m2": -8.24, "asymmetry": 0.7}, "F2": {"Vzz_1e21_V_per_m2": 8.62, "asymmetry": 0.51}, "F3": {"Vzz_1e21_V_per_m2": -8.68, "asymmetry": 0.84}}}, "structure": {"cell": {"a": 5.4, "b": 8.862, "c": 6.056, "beta": 91.6}, "sites": [["Tl", "2a", 0, 0, 0], ["Cu", "2b", 0, 0.672, 0.5], ["Ga", "2b", 0, 0.3351, 0.5], ["F", "4c", 0.1175, 0.5031, 0.6764], ["F", "4c", 0.1569, 0.2012, 0.6943], ["F", "4c", 0.1971, 0.8222, 0.6594]], "relaxed_in": "r²SCAN+U (U = 3 eV on Cu)", "starting_structure": "a calculated one from the Alexandria database"}, "ground_state": {"method": "r²SCAN+U", "program": "dft", "energy_above_hull_meV_per_atom": 26, "magnetic_order": "ferromagnetic", "kind_of_order_is_decided_in_this_method": false}, "notes_on_the_results": {"notes": ["By Löwdin's projections, Cu's d orbitals hold 9.15 electrons, and dxy + dx²−y² − (dxz + dyz)/2 − dz² is −0.79, with z along the axis of Vzz. These counts move charge from anions to cations, so they compare only between sites with like neighbours, and to about 0.03 electron. A positive imbalance makes Vzz more positive, but uneven p orbitals, which aren't counted, often outweigh it.", "Where the asymmetry is near 1, Vzz's sign and axis say little.", "The remaining notes are on the crystal's structure and ground state.", "The magnetic order is undecided, since the lowest states are too close to rank with confidence.", "The electrons with a U may settle in several states, and this is the lowest that a search found in this cell."]}, "run_times": {"this_property": ["r²SCAN+U single point with electric field gradients (9 atoms, 294 k-points, spin-polarised): 38 s on 16 vCPUs (Intel Xeon).", "r²SCAN+U single point (9 atoms, 294 k-points, spin-polarised): 35 s on 16 vCPUs (Intel Xeon).", "Together these used 19 vCPU-minutes."]}}